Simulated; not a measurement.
{"formula": "BaSr3Pu2N6", "space_group": "C2/m", "property": "electric field gradients and quadrupole couplings", "method": {"name": "r²SCAN", "program": "dft", "known_error": "In our tests on 74 crystals, none a known magnet or with a U, 83 quadrupole couplings lay typically 10% from the measured ones, but small ones can be far off, and in four salts with nearly degenerate d orbitals Fe's Mössbauer splittings were mostly 1.6 to 3 times too large."}, "notes": ["The gradients are for atoms at rest. Vzz is the tensor's principal value of largest size. A coupling is the size of eQVzz/h, for the isotope's tabulated quadrupole moment Q (Stone, IAEA, INDC(NDS)-0833, 2021). A site's number counts its element's sites in the structure's order.", "Spin–orbit coupling is left out, which can move the gradients at and beside Pu. In our tests it moved some heavy elements' by next to nothing, and Bi's in Bi₂Se₃ by over half.", "The gradients are those of the magnetic state, whose order, uneven filling of the orbitals or slight distortion can give a site a gradient or an asymmetry that the structure's symmetry forbids. Where it makes a site's atoms differ, the largest is given. An NQR line leaves out the hyperfine field of that order, which would split it.", "The remaining notes are on the crystal's structure and ground state.", "A partly filled 5f shell has several states in r²SCAN, and a calculation can end in one that is up to 0.1 eV per atom above the lowest, with another gap and another ranking of the magnetic orders.", "r²SCAN puts the filled 5f levels of plutonium too high and the empty ones too low, so the real gap may be much wider than r²SCAN's.", "With spin–orbit coupling a gap in r²SCAN is usually too narrow, so it needn't be nearer the real one than the gap without.", "r²SCAN can choose the wrong magnetic order, or give one to a crystal that really has none."], "caution": "Some of these results are doubtful; see the notes after them.", "values": {"sites": {"Ba": {"Vzz_1e21_V_per_m2": -36.4, "asymmetry": 0.27, "isotope": "137Ba", "quadrupole_coupling_size_MHz": 208, "highest_NQR_line_MHz": 105}, "Sr1": {"Vzz_1e21_V_per_m2": 14.4, "asymmetry": 0.15, "isotope": "87Sr", "quadrupole_coupling_size_MHz": 106, "highest_NQR_line_MHz": 17.7}, "Sr2": {"Vzz_1e21_V_per_m2": -4.37, "asymmetry": 0.5, "isotope": "87Sr", "quadrupole_coupling_size_MHz": 32.2, "highest_NQR_line_MHz": 5.26}, "Pu": {"Vzz_1e21_V_per_m2": null}, "N1": {"Vzz_1e21_V_per_m2": -3.28, "asymmetry": 0.15, "Vzz_axis": "along its bonds to Ba and Sr", "isotope": "14N", "quadrupole_coupling_size_MHz": 1.62, "highest_NQR_line_MHz": 1.28}, "N2": {"Vzz_1e21_V_per_m2": 0.63, "asymmetry": 0.44, "Vzz_axis": "at 33° to its shortest bond (to Pu)", "isotope": "14N", "quadrupole_coupling_size_MHz": 0.313, "highest_NQR_line_MHz": 0.27}, "N3": {"Vzz_1e21_V_per_m2": 1.44, "asymmetry": 0.65, "Vzz_axis": "towards a neighbouring Pu", "isotope": "14N", "quadrupole_coupling_size_MHz": 0.711, "highest_NQR_line_MHz": 0.649}}}, "structure": {"cell": {"a": 15.577, "b": 3.743, "c": 7.491, "beta": 102.42}, "sites": [["Ba", "2a", 0, 0, 0], ["Sr", "2c", 0, 0, 0.5], ["Sr", "4i", 0.3309, 0, 0.157], ["Pu", "4i", 0.3262, 0, 0.6667], ["N", "4i", 0.1738, 0, 0.1335], ["N", "4i", 0.1909, 0, 0.6013], ["N", "4i", 0.458, 0, 0.71]], "relaxed_in": "r²SCAN", "starting_structure": "a calculated one from the Alexandria database"}, "ground_state": {"method": "r²SCAN", "program": "dft", "energy_above_hull_meV_per_atom": 46, "magnetic_order": "antiferromagnetic"}, "notes_on_the_results": {"notes": ["In 10²¹ V/m², Vzz comes out as −20.6 (asymmetry 0.95) at Pu. That isn't given as a value, since the f shell may be partly filled, and this calculation can't be relied on for which of its orbitals are filled.", "By Löwdin's projections, N1's p orbital along the axis of Vzz holds 1.44 electrons, and the two across it 1.32 each on average; N2's p orbital along the axis of Vzz holds 1.27 electrons, and the two across it 1.34 each on average; N3's p orbital along the axis of Vzz holds 1.26 electrons, and the two across it 1.35 each on average. These counts move charge from anions to cations, so they compare only between sites with like neighbours, and to about 0.03 electron. In our tests an imbalance of under 0.2 electron followed the gradient poorly.", "Where the asymmetry is near 1, Vzz's sign and axis say little.", "The remaining notes are on the crystal's structure and ground state.", "The ground state's moments on plutonium are the spins alone, without the orbital moments that spin–orbit coupling brings. The real moments on plutonium, and their order, may be quite different, or they may vanish."]}, "run_times": {"this_property": ["r²SCAN single point with electric field gradients (24 atoms, 100 k-points, spin-polarised): 62 s on 16 vCPUs (Intel Xeon).", "r²SCAN single point (24 atoms, 100 k-points, spin-polarised): 75 s on 16 vCPUs (Intel Xeon).", "Together these used 37 vCPU-minutes."]}}